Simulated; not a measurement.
{"material": "amorphous Hf₀.₇Sn₀.₃O₂ on Si", "family": "amorphous insulators on silicon, germanium and other cubic channels", "design": {"channel": "Si", "host": "Hf", "guest": "Sn", "share": 0.3, "nitrogen": 0}, "what": "one cell of amorphous Hf₀.₇Sn₀.₃O₂", "formula": "Hf24Sn10O68", "method": "Quenched from the melt with the learned potential PET-MAD, which also gave the vibrations, and relaxed with its cell in r²SCAN (our DFT code). The gap with vibrations is from one snapshot, so its difference from the gap at rest is noisy. A gap is at Γ. It passes over one filled level for every 20 anions, and up to as many empty ones that are spread over fewer than ten atoms. The optical permittivity is from r²SCAN in VASP.", "check_against_measurements": {"summary": "This method failed its check, against internal photoemission from one group on 12 channels and photoemission from seven groups on silicon. Between channels, a change in the insulator's conduction edge over the channel's valence edge was 0.68 eV off (root mean square), where 0.5 was allowed and predicting no change gives 0.70. A change of insulator was 0.69 eV off for electrons, against 0.64, and 0.87 for holes, against 0.92. Without silica, both were about twice as far off as predicting no change. Against internal photoemission, the conduction edges of insulators other than silica lay 0.5 eV too low on silicon, on average, and 0.5 eV too high on germanium. Barriers for holes were 0.7 eV too high on average, and Al₂O₃'s and HfO₂'s on silicon 0.9 to 2.3 eV too high. Nine of the alloy channels weren't compared, SiGe among them. The channel's gap, which the barrier for electrons subtracts, is unchecked, as are the density, the permittivity and the bonds.", "properties": {}}, "caveats": ["By our own rule, a cell is partly crystallised if its cations' strongest Bragg peak is over half a perfect crystal's. Glassy ones have 0.15 to 0.4 of it, and some lie between.", "The hybrid's gaps of these glasses can miss those of real films by about 2 eV either way. Silica's is 9.9 eV against a measured 8.9 (Afanas'ev and Stesmans, 2000)."], "quench_ps": 13.8, "partly_crystallised": false, "density_g_cm3": 7.935, "optical_permittivity_zz": 3.886, "gap_ev": {"r2scan": 3.428, "hse06": 4.458, "dielectric_dependent_pbe0": 5.278, "dielectric_dependent_pbe0_with_vibrations": 4.683}, "cations": {"Hf": {"anions_around": 6.542, "median_bond_angstrom": 2.131}, "Sn": {"anions_around": 5.7, "median_bond_angstrom": 2.064}}, "largest_force_left_ev_angstrom": 0.037, "structure_from_learned_potential": {"lattice_angstrom": [[11.189, 0.0, 0.0], [0.0, 11.189, 0.0], [0.0, 0.0, 11.189]], "sites_fractional": [["O", 0.1992, 0.4702, 0.2734], ["Hf", 0.4593, 0.3984, 0.6975], ["Hf", 0.2883, 0.6441, 0.6523], ["Hf", 0.5316, 0.8825, 0.5942], ["O", 0.4057, 0.2391, 0.6291], ["O", 0.4926, 0.0348, 0.6968], ["O", 0.3651, 0.098, 0.2927], ["Hf", 0.7327, 0.0832, 0.0436], ["Hf", 0.0247, 0.6368, 0.5365], ["Sn", 0.9873, 0.7277, 0.2185], ["O", 0.0792, 0.3063, 0.9749], ["O", 0.4098, 0.9902, 0.0988], ["Hf", 0.1713, 0.1522, 0.9419], ["Sn", 0.8647, 0.3068, 0.5882], ["O", 0.4131, 0.608, 0.2362], ["O", 0.4581, 0.5866, 0.6635], ["O", 0.1364, 0.5342, 0.6408], ["O", 0.2263, 0.7291, 0.8026], ["Hf", 0.4012, 0.2271, 0.4406], ["O", 0.6689, 0.9577, 0.1734], ["Sn", 0.8086, 0.7998, 0.6647], ["Hf", 0.7336, 0.8045, 0.099], ["O", 0.9967, 0.4932, 0.4388], ["O", 0.3088, 0.5956, 0.4559], ["O", 0.507, 0.2754, 0.8542], ["O", 0.0927, 0.2789, 0.2162], ["O", 0.6272, 0.457, 0.7451], ["O", 0.649, 0.6387, 0.1427], ["O", 0.8045, 0.9231, 0.9784], ["Hf", 0.5301, 0.0225, 0.2778], ["O", 0.191, 0.9777, 0.6579], ["O", 0.8475, 0.6342, 0.2733], ["Sn", 0.4502, 0.8983, 0.9401], ["O", 0.1291, 0.0606, 0.0969], ["O", 0.2868, 0.5405, 0.0321], ["O", 0.94, 0.914, 0.6715], ["O", 0.5383, 0.5486, 0.9263], ["Hf", 0.2401, 0.9795, 0.2176], ["O", 0.3004, 0.8296, 0.3155], ["O", 0.0905, 0.9953, 0.8755], ["O", 0.6498, 0.3981, 0.0852], ["O", 0.1483, 0.7675, 0.5809], ["Hf", 0.5864, 0.6481, 0.7747], ["O", 0.869, 0.6729, 0.0546], ["O", 0.4674, 0.3608, 0.2925], ["O", 0.9644, 0.6833, 0.7149], ["Hf", 0.1292, 0.4064, 0.7806], ["O", 0.7414, 0.4306, 0.2966], ["O", 0.9008, 0.8742, 0.1794], ["Hf", 0.2392, 0.9104, 0.488], ["O", 0.3036, 0.4589, 0.7591], ["O", 0.6425, 0.7388, 0.6188], ["Sn", 0.6319, 0.2985, 0.2422], ["O", 0.5842, 0.1699, 0.365], ["O", 0.0841, 0.7122, 0.3678], ["O", 0.728, 0.2072, 0.9041], ["O", 0.9466, 0.4337, 0.1303], ["O", 0.4888, 0.8033, 0.7922], ["O", 0.0243, 0.7811, 0.9181], ["Hf", 0.3187, 0.1004, 0.696], ["O", 0.4772, 0.3943, 0.5152], ["O", 0.5783, 0.0373, 0.9278], ["O", 0.0789, 0.5389, 0.9087], ["O", 0.6017, 0.6156, 0.4134], ["O", 0.8572, 0.7061, 0.5109], ["Hf", 0.4778, 0.6344, 0.0681], ["Hf", 0.2456, 0.6525, 0.2983], ["Hf", 0.9998, 0.9388, 0.0261], ["Sn", 0.9131, 0.6252, 0.8815], ["O", 0.3511, 0.762, 0.0148], ["O", 0.7862, 0.2073, 0.1789], ["Hf", 0.1885, 0.6929, 0.98], ["Sn", 0.7859, 0.5195, 0.1341], ["O", 0.241, 0.2915, 0.4501], ["Hf", 0.7656, 0.5657, 0.4262], ["O", 0.6997, 0.9487, 0.6873], ["Hf", 0.0919, 0.349, 0.3836], ["O", 0.3467, 0.0553, 0.5163], ["O", 0.5709, 0.169, 0.1241], ["Hf", 0.085, 0.8569, 0.7466], ["O", 0.8094, 0.4829, 0.9309], ["O", 0.5729, 0.791, 0.0159], ["Hf", 0.15, 0.4409, 0.1029], ["O", 0.2992, 0.2447, 0.0325], ["O", 0.3725, 0.8041, 0.5753], ["O", 0.1456, 0.9936, 0.3627], ["O", 0.2021, 0.2271, 0.776], ["O", 0.5517, 0.9263, 0.4231], ["O", 0.9627, 0.2494, 0.4566], ["Sn", 0.949, 0.2547, 0.1188], ["O", 0.1338, 0.8354, 0.1178], ["O", 0.1075, 0.6198, 0.1394], ["O", 0.777, 0.4518, 0.5545], ["Hf", 0.6502, 0.1011, 0.7567], ["Sn", 0.4478, 0.1625, 0.9943], ["Hf", 0.6617, 0.3811, 0.9038], ["O", 0.9187, 0.1087, 0.025], ["O", 0.7588, 0.7056, 0.8186], ["O", 0.7334, 0.2086, 0.6498], ["O", 0.3383, 0.0501, 0.8809], ["O", 0.9777, 0.3528, 0.7144], ["Sn", 0.4637, 0.516, 0.3881]]}, "structure_after_r2scan": {"lattice_angstrom": [[11.335, -0.048, 0.322], [-0.048, 10.951, -0.167], [0.322, -0.167, 11.069]], "sites_fractional": [["O", 0.239, 0.438, 0.258], ["Hf", 0.4666, 0.4031, 0.6953], ["Hf", 0.2843, 0.6318, 0.6502], ["Hf", 0.5337, 0.8537, 0.5817], ["O", 0.4138, 0.2384, 0.6264], ["O", 0.4948, 0.025, 0.6769], ["O", 0.3696, 0.0897, 0.2891], ["Hf", 0.7349, 0.0884, 0.0319], ["Hf", 0.0136, 0.6315, 0.5371], ["Sn", 0.9806, 0.7195, 0.2197], ["O", 0.0802, 0.3084, 0.9746], ["O", 0.4081, 0.9929, 0.0893], ["Hf", 0.1711, 0.1476, 0.9418], ["Sn", 0.8633, 0.3249, 0.5914], ["O", 0.4054, 0.6067, 0.2411], ["O", 0.4564, 0.5951, 0.6887], ["O", 0.1219, 0.5304, 0.6455], ["O", 0.2252, 0.7285, 0.806], ["Hf", 0.4034, 0.2254, 0.4388], ["O", 0.6583, 0.9492, 0.1445], ["Sn", 0.8153, 0.8127, 0.6903], ["Hf", 0.7322, 0.7986, 0.0544], ["O", 0.0821, 0.5119, 0.4111], ["O", 0.3126, 0.5795, 0.4645], ["O", 0.5132, 0.2715, 0.8481], ["O", 0.085, 0.2818, 0.2053], ["O", 0.6338, 0.4662, 0.7404], ["O", 0.6346, 0.658, 0.1482], ["O", 0.8172, 0.934, 0.9617], ["Hf", 0.5314, 0.0133, 0.272], ["O", 0.1926, 0.9716, 0.6605], ["O", 0.8357, 0.6399, 0.3052], ["Sn", 0.4468, 0.8986, 0.9299], ["O", 0.1366, 0.0562, 0.1008], ["O", 0.3018, 0.5407, 0.02], ["O", 0.9435, 0.9277, 0.7055], ["O", 0.5411, 0.5337, 0.9371], ["Hf", 0.2406, 0.967, 0.217], ["O", 0.2879, 0.8142, 0.3129], ["O", 0.0987, 0.9895, 0.8825], ["O", 0.6575, 0.4037, 0.0895], ["O", 0.1431, 0.7571, 0.5809], ["Hf", 0.5865, 0.6537, 0.7979], ["O", 0.861, 0.6546, 0.0649], ["O", 0.4588, 0.3555, 0.2928], ["O", 0.9543, 0.6843, 0.7206], ["Hf", 0.1251, 0.3976, 0.7743], ["O", 0.6781, 0.4599, 0.3303], ["O", 0.8876, 0.8608, 0.1679], ["Hf", 0.2366, 0.9029, 0.4842], ["O", 0.2975, 0.4527, 0.7394], ["O", 0.6684, 0.7154, 0.6335], ["Sn", 0.6243, 0.2988, 0.2431], ["O", 0.5822, 0.1642, 0.3616], ["O", 0.0706, 0.7282, 0.3687], ["O", 0.7299, 0.2049, 0.8922], ["O", 0.908, 0.4406, 0.1573], ["O", 0.4911, 0.8106, 0.7753], ["O", 0.0207, 0.774, 0.928], ["Hf", 0.3245, 0.0941, 0.6885], ["O", 0.4914, 0.4031, 0.5139], ["O", 0.5783, 0.035, 0.9138], ["O", 0.0829, 0.5367, 0.9051], ["O", 0.5737, 0.6602, 0.4425], ["O", 0.8645, 0.742, 0.5184], ["Hf", 0.4637, 0.6352, 0.0713], ["Hf", 0.2233, 0.6209, 0.3175], ["Hf", 0.9985, 0.9408, 0.0354], ["Sn", 0.9186, 0.615, 0.8869], ["O", 0.3451, 0.7663, 0.0158], ["O", 0.7766, 0.2088, 0.1809], ["Hf", 0.1844, 0.6878, 0.9853], ["Sn", 0.7594, 0.5332, 0.173], ["O", 0.2417, 0.2811, 0.4596], ["Hf", 0.7411, 0.6173, 0.4667], ["O", 0.7013, 0.9496, 0.672], ["Hf", 0.1088, 0.3361, 0.3767], ["O", 0.3443, 0.0513, 0.5091], ["O", 0.5688, 0.1729, 0.1153], ["Hf", 0.0877, 0.8516, 0.752], ["O", 0.822, 0.4655, 0.8939], ["O", 0.5665, 0.7734, 0.9801], ["Hf", 0.1948, 0.4118, 0.0933], ["O", 0.2998, 0.2596, 0.0312], ["O", 0.3687, 0.7992, 0.5706], ["O", 0.1508, 0.0005, 0.3669], ["O", 0.2043, 0.2201, 0.7753], ["O", 0.553, 0.9177, 0.4149], ["O", 0.9568, 0.2731, 0.4476], ["Sn", 0.9389, 0.2725, 0.1181], ["O", 0.1229, 0.8276, 0.1211], ["O", 0.1129, 0.5985, 0.1506], ["O", 0.8482, 0.5011, 0.5483], ["Hf", 0.6413, 0.1057, 0.7416], ["Sn", 0.4484, 0.1645, 0.9919], ["Hf", 0.6688, 0.385, 0.9002], ["O", 0.9234, 0.1156, 0.0307], ["O", 0.7594, 0.7182, 0.8565], ["O", 0.7217, 0.2312, 0.6383], ["O", 0.3396, 0.0546, 0.8793], ["O", 0.9776, 0.3336, 0.7149], ["Sn", 0.4751, 0.5232, 0.3832]]}, "run_times": ["r²SCAN and HSE06 on the channel's crystal in our DFT code (8 atoms): 26 s on 16 vCPUs (Intel Xeon).", "melt, quench and vibrations of the glass with PET-MAD, 6 runs (102 atoms): 1,607 to 2,035 s each on 4 vCPUs (AMD EPYC).", "r²SCAN relaxation of the glass in our DFT code, 6 runs (102 atoms): 215 to 489 s each on 16 vCPUs (AMD EPYC, Intel Xeon).", "levels of the glass in our DFT code, once with HSE06 and twice with dielectric-dependent PBE0, 6 runs (102 atoms): 404 to 1,233 s each on 16 vCPUs (AMD EPYC, Intel Xeon).", "melt and quench of the insulator on the channel with PET-MAD, 10 runs (215 atoms): 944 to 1,228 s each on 16 vCPUs (AMD EPYC).", "r²SCAN relaxation of the stack in our DFT code, 10 runs (215 atoms): 162 to 614 s each on 16 vCPUs (AMD EPYC, Intel Xeon)."]}